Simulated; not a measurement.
{"formula": "Hf2TiNi2Pd2As4", "space_group": "Pm", "property": "electric field gradients and quadrupole couplings", "method": {"name": "r²SCAN", "program": "our DFT code", "known_error": "In our tests on 74 crystals, 83 quadrupole couplings of various elements lay typically 10% from the measured ones, and within 25% four times in five, though small ones can be far off."}, "notes": ["The gradients are for atoms at rest. Vzz is the tensor's principal value of largest size. A coupling is the size of eQVzz/h, for the isotope's tabulated quadrupole moment Q (Stone, IAEA, INDC(NDS)-0833, 2021). A site's number counts its element's sites in the structure's order.", "Spin–orbit coupling is left out, which can move the gradients at and beside Hf. In our tests it moved some heavy elements' by next to nothing, and Bi's in Bi₂Se₃ by over half."], "caution": "Some of these results are doubtful; see the notes after them.", "values": {"sites": {"Hf1": {"Vzz_1e21_V_per_m2": -9.15, "asymmetry": 0.45, "isotope": "177Hf", "quadrupole_coupling_size_MHz": 746, "highest_NQR_line_MHz": 156}, "Hf2": {"Vzz_1e21_V_per_m2": -13.5, "asymmetry": 0.9, "isotope": "177Hf", "quadrupole_coupling_size_MHz": 1100, "highest_NQR_line_MHz": 215}, "Ti": {"Vzz_1e21_V_per_m2": -1.82, "asymmetry": 0.54, "isotope": "49Ti", "quadrupole_coupling_size_MHz": 10.9, "highest_NQR_line_MHz": 2.26}, "Ni1": {"Vzz_1e21_V_per_m2": -2.39, "asymmetry": 0.62, "isotope": "61Ni", "quadrupole_coupling_size_MHz": 9.36, "highest_NQR_line_MHz": 4.97}, "Ni2": {"Vzz_1e21_V_per_m2": 1.94, "asymmetry": 0.84, "isotope": "61Ni", "quadrupole_coupling_size_MHz": 7.61, "highest_NQR_line_MHz": 4.23}, "Pd1": {"Vzz_1e21_V_per_m2": null}, "Pd2": {"Vzz_1e21_V_per_m2": null}, "As1": {"Vzz_1e21_V_per_m2": 13.1, "asymmetry": 0.87, "Vzz_axis": "at 45° to its shortest bond (to Pd)", "isotope": "75As", "quadrupole_coupling_size_MHz": 98.6, "highest_NQR_line_MHz": 55.2}, "As2": {"Vzz_1e21_V_per_m2": -1.44, "asymmetry": 0.88, "Vzz_axis": "along b", "isotope": "75As", "quadrupole_coupling_size_MHz": 10.9, "highest_NQR_line_MHz": 6.1}, "As3": {"Vzz_1e21_V_per_m2": 5.4, "asymmetry": 0.34, "Vzz_axis": "at 12° to its shortest bond (to Pd)", "isotope": "75As", "quadrupole_coupling_size_MHz": 40.6, "highest_NQR_line_MHz": 20.7}, "As4": {"Vzz_1e21_V_per_m2": 9.37, "asymmetry": 0.4, "Vzz_axis": "towards a neighbouring Ni", "isotope": "75As", "quadrupole_coupling_size_MHz": 70.4, "highest_NQR_line_MHz": 36.2}}}, "structure": {"cell": {"a": 6.424, "b": 3.792, "c": 7.429, "beta": 90.9}, "sites": [["Hf", "1a", 0, 0, 0], ["Hf", "1b", 0.0788, 0.5, 0.3765], ["Ti", "1a", 0.5131, 0, 0.8713], ["Ni", "1a", 0.9092, 0, 0.6259], ["Ni", "1b", 0.7046, 0.5, 0.1217], ["Pd", "1a", 0.4075, 0, 0.255], ["Pd", "1b", 0.1661, 0.5, 0.7464], ["As", "1a", 0.3213, 0, 0.5737], ["As", "1a", 0.7898, 0, 0.3177], ["As", "1b", 0.3104, 0.5, 0.0571], ["As", "1b", 0.769, 0.5, 0.7931]], "relaxed_in": "r²SCAN", "starting_structure": "a calculated one from the Open Quantum Materials Database"}, "ground_state": {"method": "r²SCAN", "program": "our DFT code", "energy_above_hull_meV_per_atom": 37, "magnetic_order": "none"}, "notes_on_the_results": {"notes": ["In 10²¹ V/m², Vzz comes out as −3.56 (asymmetry 0.25) at Pd1 and +3.37 (asymmetry 0.24) at Pd2. That isn't given as a value, since it's what is left of large parts that cancel, on which our codes have disagreed.", "By Löwdin's projections, As1's p orbital along the axis of Vzz holds 1.17 electrons, and the two across it 1.30 each on average; As3's p orbital along the axis of Vzz holds 1.29 electrons, and the two across it 1.32 each on average; As4's p orbital along the axis of Vzz holds 1.23 electrons, and the two across it 1.32 each on average. These counts move charge from anions to cations, so they compare only between sites with like neighbours, and to about 0.03 electron. In our tests an imbalance of under 0.2 electron followed the gradient poorly.", "The gradient at Ni1 and Ni2 is less sure than the known error says. In our repeats of gradients over 0.3 × 10²¹ V/m² that passed our other checks, our DFT code's and VASP's sizes differed by over a quarter at 17 of 48 sites of Ni and 12 of 44 of Ir, against 4% of all others.", "At Hf1, Hf2, Ti, Ni1 and Ni2, a coarser mesh of k-points may change the gradient by up to a quarter, or by 0.04 × 10²¹ V/m² where it is small.", "Where the asymmetry is near 1, Vzz's sign and axis say little."]}, "run_times": {"this_property": ["Our DFT code, r²SCAN single point with electric field gradients, 2 runs (11 atoms): 55 s (480 k-points) and 90 s (1,008 k-points) on 16 vCPUs (Intel Xeon).", "Our DFT code, r²SCAN single point (11 atoms, 480 k-points): 74 s on 16 vCPUs (Intel Xeon).", "Together these used 58 vCPU-minutes."]}}